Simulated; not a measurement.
{"material": "amorphous SiO₂/largely crystalline HfO₂ with an oxide layer of 50% P and 50% Tc", "family": "dipole layers between amorphous silica and largely crystalline hafnia", "design": {"dopant": "P", "codopant": "Tc", "share": 50}, "added_cations_1e14_per_cm2": {"P": 3.63, "Tc": 3.63}, "method": "Learned potentials made this structure. NEP89 quenched the two films, and PET-MAD relaxed them, and then, with every mass set to 25 u, melted the middle of the stack at 5000 K, held it at 3200 K for 4.5 ps, cooled it to 1400 K in 9 ps and then to 100 K, and relaxed it. r²SCAN at 500 eV (PAW, Γ point, dipole correction) then relaxed it for up to 12 steps, towards 0.12 eV/Å. Atoms tagged 0 stayed where the potentials put them, and those tagged 2 moved as one body. The undoped stacks' and crystalline oxides' values were calculated beforehand in the DFT code, with the same PAW files. A threshold shift is the vacuum step of a blank, which is the same stack with a layer of HfO₂, less this stack's. In trials with P alone, no chain of bonds joined the silica to the hafnia in 3 of 16 cells. The shift of such a cell is that of two separate faces with the oxide between them, and not of a bonded gate stack. In trials with Tc alone, no chain of bonds joined the silica to the hafnia in 8 of 11 cells. The shift of such a cell is that of two separate faces with the oxide between them, and not of a bonded gate stack.", "check_against_measurements": "This method missed its check: for six elements, differences between mean shifts were 0.32 V off, where 0.25 was allowed and predicting no change gives 0.44. That supports a large change's direction, and not its size. The other quantities are unchecked. No measured shift was compared for P. No measured shift was compared for Tc.", "limits": "There is no silicon channel, gate metal or fixed charge, and the layer was put at the interface by hand. The potentials have no explicit long-range electrostatics. PET-MAD's energies favour large dipoles more than r²SCAN's do, so it probably exaggerates differences between layers. The slab's free faces can set its gap. The melt's height is fixed by an assumed volume for each oxide, which the added thickness mostly repeats.", "note": "This is one small glass. Its step scatters from glass to glass by 0.6 to 1.2 V, depending on the layer, so only the mean of many is a prediction. A state's shares are as the DFT code divides it among the atoms, and another division would give other shares.", "zero_of_the_shifts": "The blank only adds HfO₂ to HfO₂, which should shift nothing, yet its vacuum step lies 0.26 ± 0.05 V from that of the stack with no layer, for an unknown cause. So the zero of these shifts is unsure by about that much, and those from the blank were mostly more negative than the measured ones.", "r2SCAN": {"vacuum_step_hafnia_less_silica_eV": -3.23, "slab_gap_eV": 1.296, "highest_filled_state_shares": {"O": 0.92, "Si": 0.0, "Hf": 0.02, "Tc": 0.0, "P": 0.06}, "lowest_empty_state_shares": {"O": 0.49, "Si": 0.0, "Hf": 0.02, "Tc": 0.49, "P": 0.0}, "threshold_shift_V": 1.842, "largest_force_left_eV_per_angstrom": 0.163, "dopants": {"P": {"effective_coordination_number": 3.88, "oxygen_bond_angstrom": 1.537, "share_of_its_oxygens_on_Si": 0.0, "share_of_its_oxygens_on_Hf": 0.73}, "Tc": {"effective_coordination_number": 3.67, "oxygen_bond_angstrom": 1.714, "share_of_its_oxygens_on_Si": 0.0, "share_of_its_oxygens_on_Hf": 0.31}}, "Si_O_Si_bridges": 48, "oxygens_on_one_Si": 0, "O_O_bonds": 0}, "structure_from_the_learned_potentials": {"cell_angstrom": [10.5, 10.5, 31.0], "elements": "O O O Si O O Si Si O O O O O O Si O O Si Si O O O Si O O Si Si Si Si O O O Si Si O O O O O O O O O Si O Si O O O O O O Si Si Si O Si O Si O Si O O Si O Si Si O O O O O O O Hf O O O Hf O O O Hf O O O O Hf Hf Hf O Hf Hf Hf O Hf Hf O Hf O Hf Hf O O O Hf Hf O O O O O Hf O O O Hf O O O Hf Hf O Hf O Hf Hf O O O O O O O O O Hf O O O O O O O Tc O O O Tc O O Tc O O O O O O O O O Tc O O O P P O O O O O P O P O", "tags": "00101011101100111000011000001111010101111000110011001100011111110000110021212221121112122211212111211121221221111212221222212111111222112222121211111111111111111111111111111111", "positions_angstrom": [[1.993, 1.491, 8.642], [4.124, 2.274, 7.245], [2.007, 8.908, 12.102], [9.264, 4.665, 5.721], [8.762, 9.235, 10.024], [5.684, 2.677, 5.214], [4.669, 10.107, 9.267], [3.763, 3.979, 10.956], [7.898, 1.111, 9.878], [8.797, 4.752, 7.276], [7.28, 8.176, 11.91], [0.949, 5.717, 9.424], [2.145, 7.383, 7.705], [10.11, 0.345, 8.398], [6.462, 5.258, 10.348], [9.927, 8.701, 12.251], [3.511, 3.635, 9.405], [0.971, 0.713, 7.635], [4.201, 2.12, 5.64], [4.209, 0.537, 5.277], [8.827, 8.846, 5.731], [3.732, 2.617, 11.814], [8.636, 10.465, 8.991], [0.707, 1.694, 6.352], [6.186, 9.282, 5.71], [2.077, 8.446, 6.473], [9.853, 7.606, 6.04], [4.667, 9.713, 6.098], [4.672, 1.37, 11.451], [4.59, 8.014, 11.773], [7.869, 5.075, 11.147], [6.59, 4.554, 8.892], [0.854, 7.152, 8.67], [8.973, 3.883, 10.99], [7.365, 2.613, 7.345], [5.208, 4.656, 11.15], [4.688, 10.034, 7.687], [3.376, 9.386, 9.936], [0.764, 6.59, 11.947], [0.761, 8.222, 9.891], [4.085, 0.067, 12.178], [10.065, 7.369, 7.667], [2.804, 2.816, 5.066], [7.881, 3.848, 8.262], [4.691, 1.131, 9.826], [7.698, 1.378, 11.482], [1.689, 9.894, 7.077], [1.978, 3.761, 7.343], [10.492, 4.215, 11.36], [6.158, 6.792, 10.018], [3.549, 8.567, 5.797], [7.71, 10.076, 7.734], [3.478, 9.196, 11.572], [1.08, 5.334, 11.012], [2.926, 2.761, 8.212], [8.186, 3.61, 5.048], [1.425, 3.113, 5.958], [5.948, 9.365, 9.951], [8.531, 9.157, 11.637], [8.197, 0.089, 12.288], [5.99, 8.081, 10.95], [8.578, 2.641, 11.92], [6.178, 1.695, 11.886], [0.732, 8.131, 11.523], [9.304, 6.249, 5.304], [7.235, 2.443, 5.722], [7.643, 9.903, 6.123], [7.726, 0.898, 5.432], [8.926, 3.46, 9.425], [2.565, 4.91, 11.437], [0.268, 4.088, 5.388], [0.856, 7.983, 5.489], [8.312, 4.847, 25.9], [7.105, 5.248, 21.638], [1.768, 3.094, 25.524], [6.605, 3.311, 20.029], [8.309, 1.348, 25.895], [0.296, 10.095, 24.138], [9.682, 8.344, 24.425], [4.21, 1.318, 22.356], [9.476, 8.577, 22.312], [0.294, 3.096, 24.136], [5.472, 6.613, 21.424], [10.281, 8.61, 19.738], [9.501, 4.789, 22.298], [3.019, 10.102, 23.94], [4.298, 8.239, 22.361], [1.768, 10.095, 25.526], [1.768, 6.594, 25.519], [7.019, 6.595, 25.527], [1.584, 9.625, 16.243], [2.624, 2.704, 21.878], [4.434, 8.347, 24.422], [3.38, 10.017, 21.788], [3.062, 8.347, 25.892], [7.505, 10.145, 21.959], [8.724, 6.735, 21.755], [0.416, 5.331, 18.708], [7.015, 3.094, 25.524], [10.422, 3.275, 16.801], [7.86, 3.288, 21.743], [0.238, 4.52, 20.492], [0.619, 1.346, 25.952], [0.643, 0.407, 19.61], [3.062, 4.844, 25.89], [9.682, 1.345, 24.424], [0.234, 10.01, 21.402], [5.871, 8.349, 25.952], [5.544, 3.094, 24.134], [1.438, 2.758, 19.89], [7.022, 7.971, 21.815], [4.275, 5.354, 22.356], [4.298, 7.152, 18.353], [3.021, 6.597, 23.936], [1.758, 4.552, 21.876], [5.547, 6.597, 24.137], [4.43, 1.344, 24.424], [0.621, 4.848, 25.95], [9.007, 3.552, 20.132], [8.27, 10.096, 23.941], [7.017, 10.095, 25.524], [9.68, 4.846, 24.425], [8.312, 8.345, 25.898], [5.192, 1.944, 20.186], [0.621, 8.342, 25.95], [2.427, 6.604, 21.869], [7.431, 4.944, 19.203], [1.62, 0.847, 22.073], [6.155, 8.24, 14.534], [1.806, 8.712, 21.756], [6.768, 1.536, 21.784], [8.269, 6.595, 23.942], [0.297, 6.595, 24.13], [5.87, 4.845, 25.949], [7.682, 9.891, 19.93], [0.523, 6.521, 20.99], [4.433, 4.845, 24.42], [5.868, 1.345, 25.95], [3.015, 3.091, 23.937], [3.061, 1.347, 25.9], [4.019, 3.361, 20.782], [8.266, 3.099, 23.94], [9.28, 0.85, 22.074], [5.548, 10.096, 24.131], [2.958, 10.052, 17.092], [2.129, 1.24, 17.835], [7.278, 4.794, 17.268], [5.822, 6.087, 19.453], [4.59, 7.789, 14.919], [3.587, 8.912, 14.173], [5.606, 6.55, 16.643], [0.179, 7.192, 18.768], [1.809, 7.441, 18.312], [4.468, 2.851, 18.254], [4.1, 0.379, 16.198], [5.866, 8.544, 18.754], [9.761, 7.427, 17.399], [3.333, 9.349, 18.682], [4.18, 6.29, 14.274], [5.4, 10.085, 20.773], [0.96, 5.592, 15.751], [1.109, 3.925, 15.805], [8.778, 6.334, 19.788], [0.919, 3.306, 14.265], [3.604, 5.248, 17.915], [4.021, 3.913, 17.308], [6.222, 9.854, 19.396], [2.806, 3.416, 16.445], [3.841, 8.258, 16.638], [5.888, 0.619, 18.628], [3.619, 6.924, 20.305], [5.121, 4.142, 16.205], [6.318, 5.255, 16.117], [6.924, 5.268, 14.799], [1.788, 1.35, 19.314], [3.106, 0.959, 20.085]]}, "structure_after_r2SCAN": {"cell_angstrom": [10.5, 10.5, 31.0], "elements": "O O O Si O O Si Si O O O O O O Si O O Si Si O O O Si O O Si Si Si Si O O O Si Si O O O O O O O O O Si O Si O O O O O O Si Si Si O Si O Si O Si O O Si O Si Si O O O O O O O Hf O O O Hf O O O Hf O O O O Hf Hf Hf O Hf Hf Hf O Hf Hf O Hf O Hf Hf O O O Hf Hf O O O O O Hf O O O Hf O O O Hf Hf O Hf O Hf Hf O O O O O O O O O Hf O O O O O O O Tc O O O Tc O O Tc O O O O O O O O O Tc O O O P P O O O O O P O P O", "tags": "00101011101100111000011000001111010101111000110011001100011111110000110021212221121112122211212111211121221221111212221222212111111222112222121211111111111111111111111111111111", "positions_angstrom": [[1.993, 1.491, 8.642], [4.124, 2.274, 7.245], [2.094, 8.764, 12.176], [9.264, 4.665, 5.721], [8.793, 9.228, 10.026], [5.684, 2.677, 5.214], [4.689, 10.068, 9.275], [3.764, 3.961, 10.959], [7.89, 1.091, 9.888], [8.797, 4.752, 7.276], [7.356, 8.168, 11.942], [0.927, 5.709, 9.417], [2.145, 7.383, 7.705], [10.11, 0.345, 8.398], [6.466, 5.247, 10.364], [10.004, 8.742, 12.26], [3.525, 3.616, 9.411], [0.971, 0.713, 7.635], [4.201, 2.12, 5.64], [4.209, 0.537, 5.277], [8.827, 8.846, 5.731], [3.73, 2.604, 11.828], [8.64, 10.459, 8.988], [0.707, 1.694, 6.352], [6.186, 9.282, 5.71], [2.077, 8.446, 6.473], [9.853, 7.606, 6.04], [4.667, 9.713, 6.098], [4.645, 1.332, 11.481], [4.686, 8.038, 11.885], [7.875, 5.061, 11.162], [6.597, 4.557, 8.907], [0.854, 7.152, 8.67], [8.971, 3.861, 10.99], [7.365, 2.613, 7.345], [5.214, 4.633, 11.166], [4.688, 10.034, 7.687], [3.424, 9.307, 9.966], [0.714, 6.546, 11.944], [0.806, 8.209, 9.914], [4.024, 0.048, 12.234], [10.065, 7.369, 7.667], [2.804, 2.816, 5.066], [7.881, 3.848, 8.262], [4.66, 1.081, 9.862], [7.688, 1.354, 11.488], [1.689, 9.894, 7.077], [1.978, 3.761, 7.343], [10.499, 4.168, 11.354], [6.166, 6.786, 10.071], [3.549, 8.567, 5.797], [7.71, 10.076, 7.734], [3.525, 9.143, 11.597], [1.067, 5.306, 10.997], [2.926, 2.761, 8.212], [8.186, 3.61, 5.048], [1.425, 3.113, 5.958], [5.978, 9.349, 9.978], [8.595, 9.16, 11.64], [8.238, 0.084, 12.292], [6.049, 8.081, 10.999], [8.542, 2.635, 11.926], [6.162, 1.619, 11.909], [0.779, 8.092, 11.542], [9.304, 6.249, 5.304], [7.235, 2.443, 5.722], [7.643, 9.903, 6.123], [7.726, 0.898, 5.432], [8.917, 3.443, 9.427], [2.564, 4.908, 11.421], [0.268, 4.088, 5.388], [0.856, 7.983, 5.489], [8.863, 4.07, 26.779], [7.666, 4.483, 22.512], [2.318, 2.317, 26.403], [7.179, 2.549, 20.879], [8.86, 0.571, 26.774], [0.847, 9.318, 25.018], [10.233, 7.567, 25.304], [4.761, 0.534, 23.242], [10.04, 7.794, 23.195], [0.845, 2.319, 25.016], [6.038, 5.837, 22.258], [10.861, 7.824, 20.615], [10.061, 4.014, 23.176], [3.57, 9.325, 24.82], [4.85, 7.457, 23.237], [2.319, 9.318, 26.405], [2.319, 5.817, 26.399], [7.57, 5.818, 26.407], [1.93, 8.796, 17.145], [3.194, 1.931, 22.751], [4.985, 7.57, 25.301], [3.942, 9.244, 22.668], [3.613, 7.57, 26.771], [8.058, 9.373, 22.832], [9.282, 5.962, 22.628], [0.936, 4.527, 19.563], [7.566, 2.317, 26.404], [11.078, 2.566, 17.24], [8.411, 2.528, 22.599], [0.811, 3.744, 21.365], [1.17, 0.569, 26.831], [1.194, -0.357, 20.476], [3.614, 4.067, 26.769], [10.233, 0.568, 25.304], [0.795, 9.215, 22.258], [6.422, 7.572, 26.831], [6.095, 2.317, 25.013], [2.018, 1.986, 20.753], [7.582, 7.19, 22.691], [4.843, 4.592, 23.225], [4.846, 6.368, 19.126], [3.572, 5.82, 24.815], [2.336, 3.775, 22.75], [6.098, 5.82, 25.017], [4.98, 0.567, 25.304], [1.172, 4.071, 26.829], [9.585, 2.766, 21.016], [8.821, 9.318, 24.82], [7.568, 9.318, 26.403], [10.231, 4.068, 25.304], [8.864, 7.568, 26.777], [5.771, 1.178, 21.007], [1.172, 7.565, 26.83], [3.021, 5.832, 22.72], [8.01, 4.183, 20.037], [2.187, 0.067, 22.93], [6.095, 7.43, 15.038], [2.372, 7.94, 22.633], [7.338, 0.767, 22.647], [8.82, 5.818, 24.821], [0.848, 5.818, 25.009], [6.421, 4.068, 26.828], [8.233, 9.086, 20.814], [1.117, 5.733, 21.842], [4.984, 4.068, 25.299], [6.419, 0.568, 26.83], [3.566, 2.314, 24.816], [3.612, 0.57, 26.779], [4.6, 2.566, 21.663], [8.817, 2.322, 24.819], [9.844, 0.046, 22.95], [6.1, 9.319, 25.011], [3.348, 9.308, 17.866], [2.648, 0.488, 18.683], [7.932, 4.146, 18.103], [6.403, 5.295, 20.304], [4.578, 6.948, 15.545], [3.444, 7.807, 14.664], [6.13, 5.8, 17.593], [0.746, 6.393, 19.638], [2.388, 6.629, 19.219], [5.022, 2.051, 19.12], [4.425, -0.48, 16.804], [6.38, 7.771, 19.636], [10.352, 6.665, 18.266], [3.878, 8.634, 19.397], [4.351, 5.303, 15.278], [5.949, 9.325, 21.632], [1.766, 4.969, 16.678], [1.869, 3.309, 16.47], [9.349, 5.564, 20.67], [1.819, 2.937, 14.846], [4.168, 4.44, 18.785], [4.629, 3.126, 18.156], [6.78, 9.074, 20.26], [3.463, 2.627, 17.237], [4.198, 7.444, 17.343], [6.486, -0.164, 19.481], [4.205, 6.163, 21.149], [5.794, 3.373, 17.139], [6.891, 4.583, 17.002], [7.415, 4.676, 15.658], [2.344, 0.575, 20.181], [3.667, 0.156, 20.922]]}, "run_times": ["melt and quench of 2 cells with the learned potential PET-MAD, 64 runs (176 atoms): 3,109 to 8,227 s each on 4 vCPUs (AMD EPYC, Intel Xeon).", "r²SCAN relaxation, 126 runs (176 atoms): 161 to 2,006 s each on 16 vCPUs (AMD EPYC, Intel Xeon).", "HSE06 single point, 3 runs (176 atoms): 823 to 1,023 s each on 16 vCPUs (AMD EPYC)."]}